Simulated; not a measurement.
{"title": "Al(CH₃)₃(g) → Al(CH₃)₂* + CH₃*, at a threefold atom at the trench's edge and the dimer atom that it bears (bare In and bare As) on InAs(001)-β2(2×4)", "sort": "dissociative adsorption", "process": "epitaxy on InAs from the vapour, or its doping, pretreatment or contamination", "equation": "Al(CH₃)₃(g) → Al(CH₃)₂* + CH₃*", "surface": "InAs(001)-β2(2×4): two As dimers on top and one in a trench. It is clean. The site is a threefold atom at the trench's edge and the dimer atom that it bears (In and As), which are bare. In the equation, * marks a group on the surface.", "molecules": ["trimethylaluminium"], "series": [{"series": "dissociative adsorption, as the crystal changes (reaction: Al(CH₃)₃(g) → Al(CH₃)₂* + CH₃*; face: (001)-β2(2×4); cover of the other sites: none; site: a threefold atom at the trench's edge and the dimer atom that it bears)", "what_changes": "the crystal", "here": "InAs, at a threefold atom at the trench's edge and the dimer atom that it bears (bare In and bare As)"}, {"series": "dissociative adsorption, as the reaction changes (crystal: InAs; face: (001)-β2(2×4); cover of the other sites: none; at a threefold atom at the trench's edge and the dimer atom that it bears (bare In and bare As))", "what_changes": "the reaction", "here": "Al(CH₃)₃(g) → Al(CH₃)₂* + CH₃*"}, {"series": "dissociative adsorption, as the site changes (reaction: Al(CH₃)₃(g) → Al(CH₃)₂* + CH₃*; crystal: InAs; face: (001)-β2(2×4); cover of the other sites: none)", "what_changes": "the site", "here": "at a threefold atom at the trench's edge and the dimer atom that it bears (bare In and bare As)"}], "method": {"slab": "The slab has 7 atomic layers, and was built at the bulk's r²SCAN+rVV10 lattice constants. Its lowest two layers are held, as is the underside's ending of H on three dangling bonds in four. The top's reconstruction and cover were chosen, and weren't tested against others. For this record DFT relaxed all but the 56 held atoms of the slab's 124 (In₄₄As₅₆H₂₄), in a periodic cell of 17.20 by 17.20 Å at 90° (2.96 nm²) that is 27.5 Å high.", "dft": "Plane-wave PAW DFT in our DFT code, with a cutoff of 510 eV (around which the plane waves fade out), the single k-point (0.25, 0.25), Gaussian smearing of 0.02 eV and a dipole correction. Each gas is one molecule in a box, at the same cutoff. Structures were converged on r²SCAN+rVV10's own forces, to 0.03 eV/Å unless a doubt says otherwise, by our optimiser, in which a learned potential only chooses the next point. Each energy is then a single point with a search for lower electronic states, magnetic ones included. The values in HSE06-D3(BJ), rev-vdW-DF2 and RPBE are such single points on r²SCAN+rVV10's structures, and not those methods' own minima or saddles. RPBE has no dispersion term, so can put a state that dispersion binds, as it does a large adsorbed molecule, far too high.", "search": "Paths were searched with the potential PET-MAD (PET-MAD-S 1.6, learned from r²SCAN without spin), with D3(BJ) added. From 2 choices of reacting atoms it relaxed 104 poses with the bonds half made, tried to climb from 16 of them to saddles, and drove the bonds from 10 other starts, and found 18 paths, repeats included. The choices were of these sorts: Al(CH₃)₂ goes to the In atom and CH₃ to the As atom; Al(CH₃)₂ goes to the As atom and CH₃ to the In atom. One of the lowest paths was then tried in DFT. Each saddle has a negative curvature in DFT, and was followed down on both sides. A lower path, or another reaction altogether, may exist. Any barrier between the gas and the path's start wasn't searched for in DFT.", "zero_point_terms": "They are harmonic, from the vibrations of 19 atoms at and around the reacting bonds, with all the others held. Each is for r²SCAN+rVV10's own states, and needn't suit a method whose value is between others.", "warnings": "The optimiser's points go through the program's interface for dynamics, which can warn of a trajectory's energy whenever the search jumps to an unrelated structure. A real change of electronic state at a given structure shows against its single point, and is then listed as a doubt."}, "known_errors": ["This sort of step missed our check against measurements. Against 3 measured activation energies of hydrides' and HCl's sticking on Si(001) and Ge(001), with zero-point terms added and the lowest of our mechanisms for each, r²SCAN+rVV10 was off by 0.33 eV on average (98% of their mean size), and too low in each. On the same structures the error was 0.26 eV (77%) in HSE06-D3(BJ), 0.21 eV (62%) in rev-vdW-DF2, 0.19 eV (57%) in RPBE. An apparent activation energy of sticking is only a rough measure of the saddle's energy from the gas.", "In 94 random steps of this kind, a second search with two to four times the tries found a path more than 0.1 eV lower, or one with no barrier, in 6, where barriers averaged 1.0 eV. Six slower ones hadn't ended, and neither search can find a mechanism that wasn't among its routes.", "On our structures, mostly of non-metals, VASP's single points repeated 133 of r²SCAN+rVV10's barriers to 0.008 eV on average (1% of their mean size), and 159 reaction energies to 0.012 eV (1%). A finer k-mesh moved such values by under 0.01 eV on average (under 1%), and by 0.17 eV at most.", "Energies are electronic ones, extrapolated to no smearing, with no zero-point, thermal or entropy terms and no spin–orbit coupling. They hold for this slab and coverage, and the slab's size wasn't varied for this case."], "reacting_bonds": {"site_and_mechanism": "Al(CH₃)₂ goes to the As atom and CH₃ to the In atom", "bonds_to_form": ["Al125–As4", "C126–In14"], "bonds_to_break": ["Al125–C126"]}, "outcome": "One saddle was found on the path.", "values": [{"quantity": "barrier", "definition": "The energy of the saddle less that of the path's start.", "eV": {"r²SCAN+rVV10": 0.12, "HSE06-D3(BJ)": 0.08, "rev-vdW-DF2": 0.11, "RPBE": 0.07}, "agreement": "The slab's 3 methods with dispersion span 0.04 eV, or 33% of r²SCAN+rVV10's value.", "zero_point_term_to_add_eV": {"r²SCAN+rVV10": 0.0}}, {"quantity": "saddle's energy from the gas", "definition": "The energy of the saddle less that of the reactants apart. It's negative where the saddle lies below the gas's level.", "eV": {"r²SCAN+rVV10": -0.89, "HSE06-D3(BJ)": -1.06, "rev-vdW-DF2": -0.6, "RPBE": 0.09}, "agreement": "The slab's 3 methods with dispersion agree on the sign, and span 0.46 eV, or 52% of r²SCAN+rVV10's value. RPBE, without dispersion, has the opposite sign to r²SCAN+rVV10.", "zero_point_term_to_add_eV": {"r²SCAN+rVV10": 0.05}}, {"quantity": "reverse barrier", "definition": "The energy of the saddle less that of the path's end.", "eV": {"r²SCAN+rVV10": 0.02, "HSE06-D3(BJ)": 0.04, "rev-vdW-DF2": 0.05, "RPBE": 0.11}, "agreement": "The slab's 3 methods with dispersion span 0.03 eV.", "zero_point_term_to_add_eV": {"r²SCAN+rVV10": 0.0}}, {"quantity": "adsorption energy", "definition": "The energy of the path's start less that of the reactants apart. It's negative where the gas binds, before it reacts. Only places near the reacting sites were searched.", "eV": {"r²SCAN+rVV10": -1.01, "HSE06-D3(BJ)": -1.14, "rev-vdW-DF2": -0.72, "RPBE": 0.02}, "agreement": "The slab's 3 methods with dispersion agree on the sign, and span 0.42 eV, or 42% of r²SCAN+rVV10's value.", "zero_point_term_to_add_eV": {"r²SCAN+rVV10": 0.05}}, {"quantity": "reaction energy", "definition": "The energy of the path's end less that of the reactants apart. It's negative where the step releases energy. The product is the minimum in which this path ends, and may not be the lowest.", "eV": {"r²SCAN+rVV10": -0.91, "HSE06-D3(BJ)": -1.1, "rev-vdW-DF2": -0.66, "RPBE": -0.02}, "agreement": "The slab's 3 methods with dispersion agree on the sign, and span 0.44 eV, or 48% of r²SCAN+rVV10's value.", "zero_point_term_to_add_eV": {"r²SCAN+rVV10": 0.05}}, {"quantity": "reaction energy to the lowest product found", "definition": "The same equation's energy, to the lowest product of a separate search over sites and conformers, which a learned potential proposed and DFT relaxed. No path to that product was calculated. This case's series take this value. Its route or site, before it relaxed: Al(CH₃)₂ goes to the As atom and CH₃ to the In atom. In it As4 is bonded to As6, Al125, In13 and In14; In14 is bonded to C126, As31, As27 and As4; Al125 is bonded to C134, C130, As4 and As3; C126 is bonded to H127, H128, H129 and In14.", "eV": {"r²SCAN+rVV10": -1.2, "HSE06-D3(BJ)": -1.43, "rev-vdW-DF2": -0.92, "RPBE": -0.21}, "agreement": "The slab's 3 methods with dispersion agree on the sign, and span 0.51 eV, or 42% of r²SCAN+rVV10's value. RPBE, without dispersion, has the same sign as r²SCAN+rVV10."}], "rate_constants": {"about": "log₁₀ of rates in s⁻¹ over one saddle at one site, by harmonic transition-state theory. Each takes its method's energies, and r²SCAN+rVV10's quantum vibrations of the atoms that the zero-point terms cover, with those under 50 cm⁻¹ raised to that. The spread is that of the methods with dispersion. It isn't the whole error, since tunnelling, other paths, anharmonic motion and the other atoms' entropy are left out. None is given where a barrier is too low for the theory, or from a molecule that the method binds by under 3kT. They haven't been checked against measurements, and aren't rates of growth or etching.", "tables": [{"of": "From the gas over the saddle. It's for a free site and an ideal gas at 1 Torr, and holds while adsorbed molecules mostly desorb again. None is given where they would mostly fill the site.", "rates": [{"celsius": 400, "log10_per_second": {"r²SCAN+rVV10": null, "HSE06-D3(BJ)": null, "rev-vdW-DF2": 4.0, "RPBE": -1.2}}, {"celsius": 550, "log10_per_second": {"r²SCAN+rVV10": null, "HSE06-D3(BJ)": null, "rev-vdW-DF2": 3.3, "RPBE": -0.9}}, {"celsius": 700, "log10_per_second": {"r²SCAN+rVV10": 4.4, "HSE06-D3(BJ)": null, "rev-vdW-DF2": 2.9, "RPBE": -0.7}}]}, {"of": "From the path's start over the saddle. The molecule can desorb instead, so this doesn't rank gases by how readily they react.", "rates": [{"celsius": 400, "log10_per_second": {"r²SCAN+rVV10": 11.9, "HSE06-D3(BJ)": 12.2, "rev-vdW-DF2": 12.0, "RPBE": null}, "spread_in_decades": 0.3}, {"celsius": 550, "log10_per_second": {"r²SCAN+rVV10": 12.1, "HSE06-D3(BJ)": null, "rev-vdW-DF2": 12.1, "RPBE": null}}, {"celsius": 700, "log10_per_second": {"r²SCAN+rVV10": 12.2, "HSE06-D3(BJ)": null, "rev-vdW-DF2": 12.3, "RPBE": null}}]}, {"of": "Backwards from the path's end over the saddle.", "rates": [{"celsius": 400, "log10_per_second": {"r²SCAN+rVV10": null, "HSE06-D3(BJ)": 11.5, "rev-vdW-DF2": 11.4, "RPBE": 11.0}}, {"celsius": 550, "log10_per_second": {"r²SCAN+rVV10": null, "HSE06-D3(BJ)": 11.6, "rev-vdW-DF2": 11.5, "RPBE": 11.1}}, {"celsius": 700, "log10_per_second": {"r²SCAN+rVV10": null, "HSE06-D3(BJ)": 11.6, "rev-vdW-DF2": 11.5, "RPBE": 11.2}}]}]}, "states": {"about": "All of these are r²SCAN+rVV10's, unless a key names another method. An atom's number is its place in the cell, and a bonded neighbour is any atom within about 1.3 times the sum of the covalent radii, which at a saddle can be a mere contact. Energies count from the surface before the step, with any arriving gas far away. An imaginary wavenumber is from DFT's curvature along a direction that the optimiser's model gave, so its size is a lower limit. Bader's charges are left out where their basins were doubtful, and on a slab with covalent bonds between like atoms, where their signs can mislead. Löwdin's are on another scale, and are too positive by the electrons that their orbitals miss, as their mean shows. A slab's gap and edges are those of the whole thin slab at its k-points, surface states and underside included, so they aren't the material's own. Those points omit Γ, so they can overstate even the slab's gap, and serve only to compare states. Where a molecule has no bound empty level, its LUMO is a state of its box. The dipole is the whole cell's, and is positive where its positive end is on top.", "in_order": [{"state": "the surface before the step", "is": "a minimum", "bonded_neighbours_Å": {"As4": "As6 2.48, In14 2.59, In13 2.71", "In14": "As4 2.59, As31 2.61, As27 2.65"}, "loewdin_charges_e": {"As4": -0.12, "In14": 0.36, "mean of all atoms": 0.03}, "gap_eV": {"r²SCAN+rVV10": 1.1, "HSE06-D3(BJ)": 1.47}, "band_edges_from_the_vacuum_eV": {"r²SCAN+rVV10": {"highest_filled": -5.26, "lowest_empty": -4.15}, "HSE06-D3(BJ)": {"highest_filled": -5.45, "lowest_empty": -3.98}}, "dipole_e_Å": -0.65}, {"state": "the arriving gas", "is": "a molecule of AlC₃H₉", "lengths_Å": {"Al125–C126": 1.95}, "bonded_neighbours_Å": {"Al125": "C134 1.95, C130 1.95, C126 1.95", "C126": "H128 1.09, H129 1.09, H127 1.10, Al125 1.95"}, "loewdin_charges_e": {"Al125": 1.21, "C126": -0.89, "mean of all atoms": 0.03}, "homo_lumo_gap_eV": {"r²SCAN+rVV10": 5.76, "HSE06-D3(BJ)": 6.41}}, {"state": "the path's start", "is": "a minimum", "energy_eV": -1.01, "lengths_Å": {"Al125–As4": 2.6, "C126–In14": 2.47, "Al125–C126": 2.12}, "bonded_neighbours_Å": {"As4": "As6 2.47, Al125 2.60, In14 2.67, In13 2.71", "In14": "C126 2.47, As31 2.60, As4 2.67, As27 2.67, Al125 2.91", "Al125": "C134 1.95, C130 1.96, C126 2.12, As4 2.60, In14 2.91", "C126": "H129 1.09, H128 1.10, H127 1.10, Al125 2.12, In14 2.47"}, "loewdin_charges_e": {"As4": -0.14, "In14": 0.43, "Al125": 0.95, "C126": -0.82, "mean of all atoms": 0.03}, "gap_eV": {"r²SCAN+rVV10": 1.13, "HSE06-D3(BJ)": 1.49}, "dipole_e_Å": -0.59, "other_bonds_since_the_reactants": "In14–Al125 formed"}, {"state": "the saddle", "is": "a saddle", "energy_eV": -0.89, "lengths_Å": {"Al125–As4": 2.43, "C126–In14": 2.23, "Al125–C126": 2.78}, "angles_deg": {"C126–Al125–As4": 97, "Al125–C126–In14": 76}, "imaginary_wavenumber_per_cm": 62, "bonded_neighbours_Å": {"As4": "Al125 2.43, As6 2.47, In13 2.70, In14 2.71", "In14": "C126 2.23, As31 2.62, As27 2.69, As4 2.71", "Al125": "C134 1.94, C130 1.95, As4 2.43", "C126": "H129 1.09, H128 1.09, H127 1.09, In14 2.23"}, "loewdin_charges_e": {"As4": -0.18, "In14": 0.41, "Al125": 0.96, "C126": -0.77, "mean of all atoms": 0.03}, "gap_eV": {"r²SCAN+rVV10": 1.13, "HSE06-D3(BJ)": 1.5}, "dipole_e_Å": -0.3}, {"state": "the path's end", "is": "a minimum", "energy_eV": -0.91, "lengths_Å": {"Al125–As4": 2.4, "C126–In14": 2.19, "Al125–C126": 3.41}, "bonded_neighbours_Å": {"As4": "Al125 2.40, As6 2.47, In13 2.70, In14 2.72", "In14": "C126 2.19, As31 2.63, As27 2.70, As4 2.72", "Al125": "C134 1.94, C130 1.95, As4 2.40", "C126": "H129 1.09, H128 1.09, H127 1.09, In14 2.19"}, "loewdin_charges_e": {"As4": -0.18, "In14": 0.43, "Al125": 0.98, "C126": -0.76, "mean of all atoms": 0.03}, "gap_eV": {"r²SCAN+rVV10": 1.13, "HSE06-D3(BJ)": 1.5}, "dipole_e_Å": -0.18}]}, "structures": {"about": "Positions in Å of the reacting groups and the atoms that hold them, with the vacuum along +z. The slab is periodic in its plane, so two bonded atoms may be printed a cell apart. The minima and saddles are r²SCAN+rVV10's.", "the path's start": "As4 8.58 7.42 16.13; As6 8.66 9.88 16.25; In13 6.47 6.65 14.60; In14 10.44 6.64 14.39; As27 10.87 4.29 13.20; As31 10.95 8.63 12.78; Al125 10.72 6.51 17.29; C126 12.35 6.76 15.95; H127 12.87 6.22 16.76; H128 12.81 6.30 15.07; H129 12.68 7.80 15.98; C130 10.27 4.60 17.47; H131 11.16 3.98 17.62; H132 9.60 4.43 18.32; H133 9.75 4.21 16.58; C134 11.14 7.73 18.74; H135 10.33 7.76 19.48; H136 12.05 7.43 19.27; H137 11.29 8.76 18.40", "the saddle": "As4 8.56 7.47 15.96; As6 8.66 9.91 16.24; In13 6.40 6.64 14.55; In14 10.73 6.65 14.55; As27 10.86 4.30 13.23; As31 10.96 8.59 12.81; Al125 10.09 6.51 17.60; C126 12.39 6.61 16.04; H127 12.37 5.87 16.85; H128 13.23 6.30 15.40; H129 12.62 7.59 16.44; C130 9.88 4.57 17.64; H131 10.81 4.04 17.86; H132 9.16 4.28 18.41; H133 9.49 4.18 16.70; C134 10.90 7.68 18.91; H135 10.18 7.90 19.71; H136 11.78 7.22 19.38; H137 11.20 8.64 18.49", "the path's end": "As4 8.60 7.48 15.89; As6 8.66 9.92 16.23; In13 6.40 6.65 14.54; In14 10.85 6.63 14.61; As27 10.86 4.31 13.23; As31 10.95 8.57 12.82; Al125 9.61 6.51 17.85; C126 12.50 6.54 16.04; H127 12.37 5.71 16.74; H128 13.41 6.38 15.48; H129 12.59 7.48 16.60; C130 9.53 4.56 17.79; H131 10.49 4.10 18.03; H132 8.79 4.17 18.50; H133 9.23 4.21 16.80; C134 10.43 7.63 19.20; H135 9.73 7.83 20.01; H136 11.31 7.14 19.64; H137 10.74 8.59 18.80"}, "run_times": ["relaxations with the learned potential PET-MAD and D3(BJ) (124 atoms): 26 s on 8 vCPUs (AMD EPYC).", "search for the step's paths with the learned potential PET-MAD and D3(BJ) (137 atoms): 2,522 s on 16 vCPUs (Intel Xeon).", "r²SCAN+rVV10 relaxation in our DFT code, with the learned potential PET-MAD choosing the steps, 7 runs (124 to 137 atoms): 98 to 1,260 s each on 16 vCPUs (AMD EPYC, Intel Xeon).", "r²SCAN+rVV10 single point in our DFT code, with a search for lower electronic states, 10 runs (124 to 137 atoms): 218 to 2,108 s each on 16 vCPUs (AMD EPYC, AMD EPYC 9755, Intel Xeon).", "r²SCAN+rVV10 relaxation of a molecule in our DFT code, with the learned potential PET-MAD choosing the steps (13 atoms): 23 s on 8 vCPUs (AMD EPYC).", "r²SCAN+rVV10 single point of a molecule in our DFT code, with a search for lower electronic states (13 atoms): 24 s on 8 vCPUs (AMD EPYC).", "r²SCAN+rVV10 search for saddles and their ends in our DFT code, with the learned potential PET-MAD choosing the steps (137 atoms): 2,374 s on 16 vCPUs (AMD EPYC).", "search for the lowest product with the learned potential PET-MAD and D3(BJ) (137 atoms): 512 s on 16 vCPUs (AMD EPYC).", "rev-vdW-DF2 single point in our DFT code, with a search for lower electronic states, 2 runs (124 to 137 atoms): 139 to 671 s each on 16 vCPUs (AMD EPYC, AMD EPYC 9755).", "RPBE single point in our DFT code, with a search for lower electronic states, 2 runs (124 to 137 atoms): 146 to 322 s each on 16 vCPUs (AMD EPYC, Intel Xeon 6975P-C).", "HSE06-D3(BJ) single point in our DFT code, with a search for lower electronic states (137 atoms): 49 s on one H100.", "rev-vdW-DF2 single point of a molecule in our DFT code, with a search for lower electronic states (13 atoms): 16 s on 8 vCPUs (AMD EPYC).", "RPBE single point of a molecule in our DFT code, with a search for lower electronic states (13 atoms): 10 s on 8 vCPUs (AMD EPYC).", "HSE06-D3(BJ) single point of a molecule in our DFT code, with a search for lower electronic states (13 atoms): 24 s on 8 vCPUs (AMD EPYC).", "HSE06-D3(BJ) single point in our DFT code, with a search for lower electronic states (124 atoms): 46 s on one H200.", "rev-vdW-DF2 single points on 3 structures in our DFT code, with a search for lower electronic states (137 atoms): 870 s on 16 vCPUs (Intel Xeon).", "RPBE single points on 3 structures in our DFT code, with a search for lower electronic states (137 atoms): 762 s on 16 vCPUs (Intel Xeon).", "HSE06-D3(BJ) single points on 3 structures in our DFT code, with a search for lower electronic states (137 atoms): 160 s on one H100.", "r²SCAN+rVV10 force constants by finite differences in our DFT code, 4 runs (124 to 137 atoms): 1,673 to 11,613 s each on 16 vCPUs (AMD EPYC 9755, Intel Xeon).", "r²SCAN+rVV10 force constants by finite differences in our DFT code (13 atoms): 209 s on 8 vCPUs (AMD EPYC)."]}